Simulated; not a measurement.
{"formula": "Ba2SrCaS4", "space_group": "P2/m", "property": "large polarons", "method": {"name": "r²SCAN+rVV10, by Fröhlich's model and Feynman's solution of it, from the band masses, the Born charges and the vibrations at Γ, with the response to a field in r²SCAN", "program": "dft", "known_error": "In our tests on six simple semiconductors and halides, the electrons' coupling lay within 20% of the value that follows from measurements in five (listed by Devreese, arXiv:cond-mat/0004497) and was half of it in CuCl (whose measured phonon we took from memory), and holes, edges of d or f bands and compounds of Pb, Bi or Po weren't tested."}, "notes": ["Masses are in electron masses, at the polar phonons' energy from each band edge, and α is the Fröhlich coupling. The model leaves out short-range forces, which can trap a carrier whatever its α.", "Here k is in the reciprocal vectors of the cell that is given.", "The remaining notes are on the crystal's structure and ground state.", "The gap in r²SCAN+rVV10 is typically 20 to 30% too narrow, by our tests."], "caution": "Some of these results are doubtful; see the notes after them.", "structure": {"cell": {"a": 7.484, "b": 4.322, "c": 7.523, "beta": 109.35}, "sites": [["Ba", "1a", 0, 0, 0], ["Ba", "1e", 0.5, 0.5, 0], ["Sr", "1f", 0, 0.5, 0.5], ["Ca", "1g", 0.5, 0, 0.5], ["S", "2m", 0.2496, 0, 0.7309], ["S", "2n", 0.2631, 0.5, 0.2725]], "relaxed_in": "r²SCAN+rVV10", "starting_structure": "a calculated one from the Alexandria database"}, "values": {"electron_frohlich_coupling": null, "electron_polaron_binding_meV": null, "electron_polaron_mass_m_e": null, "hole_frohlich_coupling": 2.51, "hole_polaron_binding_meV": 91, "hole_polaron_mass_m_e": 1.6, "mean_longitudinal_polar_phonon_meV": 35}, "ground_state": {"method": "r²SCAN+rVV10", "program": "dft", "energy_above_hull_meV_per_atom": 39, "magnetic_order": "none"}, "notes_on_the_results": {"notes": ["ε∞ is 4.49 and ε₀ is 12.1, and 1/ε∞ − 1/ε₀, as a mean over directions, is 0.140. The longitudinal polar modes that screen most lie at about 36 meV.", "Electrons, at the zone-boundary point k = (0.5, 0.5, −0.5): the conductivity mass is 0.47, and α uses ⟨√m⟩² = 0.46. Summed over the polar modes, α is 1.88, and with a mean phonon of 35 meV the length √(ħ/2mω) is 15.4 Å. The polaron is bound by 67.2 meV, and its mass is 0.69. None of these numbers for the electrons counts as a value, since in r²SCAN+rVV10 another valley at Γ, or a flat stretch of the band, lies within 0.05 eV of their edge, and the model leaves that out.", "Holes, at Γ: the conductivity mass is 0.94, and α uses ⟨√m⟩² = 0.83, over 2 bands. Summed over the polar modes, α is 2.51, and with a mean phonon of 35 meV the length √(ħ/2mω) is 11.5 Å. The polaron is bound by 90.6 meV, and its mass is 1.6. The bands' mixing, which is left out, would make the polaron heavier. By direction and band, the masses run from about 0.38 to 3.1 or more, so one mass stands for them only roughly. The band is no ellipsoid, and by a rough estimate its warping could change the polaron's mass by a tenth to a fifth.", "Each band within 0.12 eV of an edge is calculated out to 0.4 Å⁻¹ from it, and interpolated smoothly between the calculated directions. The conductivity mass is from the carriers' mean squared speed in those bands, by Boltzmann's weights. Their kT is set to two fifths of the phonons' energy, so that a parabolic band's current would be carried at that energy.", "For the coupling and the range of masses, a band is taken as a parabola in each direction, which understates α and the polaron's mass where it flattens further out. Where it doesn't reach the phonons' energy, the parabola is fitted where it comes nearest to that, and is rough. In the coupling, a split-off band counts by its Boltzmann factor at 300 K, or is left out if it's over 0.04 eV away and flat in some direction. A polaron's mass is the conductivity mass times the factor that Feynman's whole solution gives for the ellipsoid that best fits its band."]}, "run_times": {"this_property": ["r²SCAN+rVV10 finite-difference Γ-point phonons with their ground state (8 atoms, 60 k-points): 48 s on 16 vCPUs (Intel Xeon).", "r²SCAN DFPT permittivity and Born charges with their ground state (8 atoms, 60 k-points, further k-points of its own for the field's response): 20 s on 16 vCPUs (AMD EPYC).", "r²SCAN+rVV10 single point with band energies, 2 runs (8 atoms, 48 k-points, bands at 105 k-points): 5 to 7 s each on 16 vCPUs (Intel Xeon).", "r²SCAN+rVV10 single point with band energies, 2 runs (8 atoms, 48 k-points, bands at 5 k-points): 6 to 7 s each on 4 vCPUs (Intel Xeon).", "Together these used 22 vCPU-minutes."]}}